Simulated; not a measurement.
{"reaction": "[Fe(H₂O)₆]²⁺ + Cl⁻ ⇌ [FeCl(H₂O)₅]⁺ + H₂O", "what": "Binding of Cl⁻, to give Fe(II) with 1 × chloride, at a net charge of +1", "ligand": {"name": "chloride", "as_a_neutral_molecule": "HCl", "SMILES_without_its_movable_protons,_and_with_its_donors_numbered": "[Cl-:1]"}, "about": "An equilibrium in water at 25 °C and infinite dilution, of the sort that decides what wet etches, cleans and polishes dissolve and keep in solution. A complex here has one central atom, and is given in its lowest form found, with whatever number of bound waters that has. Ions and ligands are crossed to fill series, so many of these species would really precipitate, polymerise or react further, or form too slowly to be seen, and none of that is considered.", "series": ["Binding of Cl⁻, to give M(II) with 1 × chloride, at a net charge of +1", "Binding of L, with a charge of −1, to give Fe(II) with 1 × L, at a net charge of +1", "Binding of Cl⁻, to give Fe(II) with n × chloride, at a net charge of +2 − n"], "method": {"solvent": "There are two models of the water, both inside a continuum. The fuller one gives each solute 12 explicit outer waters, beyond any that are bound to its centre. The other has no outer waters. The continuum has no hydrogen bonds, and hydrates small or highly charged ions too weakly, so without outer waters a reaction that neutralises charge is often too favourable by many powers of ten.", "structures": "The learned potential OrbMol-v2, with a cheap continuum and corrections from DFT, searched the number of bound waters, the donors, the protons' places, the shape and the conformation. The lowest forms were then relaxed in B3LYP-D4 by PySCF, in C-PCM water with SMD's radii, with def2-SVP on H to F, def2-TZVP on heavier atoms (less the main groups' f functions), and diffuse functions on N, chalcogens and halogens. They were ranked by their free energy in ωB97M-V, the main method, less 8 kJ/mol for each bound water, which is our estimate of its gain from outer waters. The lowest was given outer waters, as were any close second and any likely form with one or two more bound waters, which may last only among outer ones. The lowest of those was then taken, by that method and the potential's vibrations, or by DFT's own where those were in doubt. It's used in every method. The model with no outer waters uses the form from which that cluster was begun, which needn't be its own lowest. Except under its clusters, a species is described below as it is with no outer waters.", "outer_waters": "The learned potential searched about 250 arrangements of the outer waters on that form, and B3LYP-D4 relaxed the whole of the likeliest cluster in which the solute keeps its protons and ligands. Its vibrations are from one-sided differences of DFT's forces, less the potential's estimate of their anharmonic error. A solute X has the chemical potential of X(H₂O)₁₂, less that of (H₂O)₁₂ at a twelfth of the liquid's concentration. One minimum so stands for the liquid's many arrangements. Bound waters may come off as it relaxes, which leaves more than 12 outer ones, and those further ones are subtracted at water's own chemical potential. The solute's conformation isn't searched again among the waters, so it may keep an inner hydrogen bond that they would really open. A free ligand, or an ion with only water's ligands, usually has the mean of two or three independent searches. Any CCSD(T) value with outer waters is ωB97M-V's, plus what CCSD(T) changes in the reaction without them, in which each proton is for this counted as H₃O⁺ less H₂O. There is none if a species has another form among the waters.", "free_energies": "All methods share the terms for nuclear motion: a rigid rotor with B3LYP-D4's unscaled harmonic vibrations, from differences of its forces, with Grimme's free-rotor entropy for modes under about 100 cm⁻¹. Small imaginary wavenumbers, which waters' nearly free turns often give, count as real. The terms include the spin's multiplicity and the symmetry number, which for a complex and its clusters is that of its donors on the nearest ideal polyhedron, halved if it's chiral and its ligand isn't. A linear complex has the whole molecule's, if that is larger. Other forms, conformers and orbital degeneracy aren't counted. Solutes are at 1 mol/L, and water is the pure liquid.", "energies": "Final energies are single points by PySCF, in the def2-TZVPD basis with density fitting, in SMD's continuum of water at 25 °C, with SMD18's radii for Br and I and at least 2 Å for each metal. Elements past Kr have def2's scalar-relativistic core potentials, and there is no other relativity, no spin–orbit coupling and no counterpoise correction. The second continuum is C-PCM, with 1.2 times the van der Waals radii (1.32 Å for H, and at least 2.4 Å for metals) and no surface tensions. The values in a vacuum are on the same structures. There most ions with two or more negative charges don't bind their last electrons, which only the basis holds in. Open shells are unrestricted. Several fillings of the centre's open shell were tried where its levels lie close.", "water": "With outer waters, a water molecule's chemical potential is the step from (H₂O)₁₂ to (H₂O)₁₃, by the means of about 16 searches of each. Without them, it's that of one molecule in the continuum, at 55.34 mol/L.", "properties": "Charges, spins and Wiberg's bond orders are of ωB97M-V's orbitals in SMD, in intrinsic atomic orbitals that are built on the free atoms' Hartree–Fock orbitals. The frontier levels are that calculation's too, where the lowest empty one is often a diffuse state, and the dipole is about the centre of mass.", "tests": "Of 464 species that were searched again with twice the starts, 13 came out over 14 kJ/mol lower with outer waters, which is 2.5 powers of ten in a constant, and 13 as much higher. The largest fall was 25 kJ/mol. Of 925 searches of outer waters on ions that had several, 1 ended over 25 kJ/mol above their middle one, or the lower of two. Such a stray is left out, but wouldn't be noticed in a complex with a ligand, which nearly always has only one. In 189 reactions with no outer waters, ωB97M-V/def2-QZVPPD was 2.9 kJ/mol from the main method on average (4.2% of their free energies' mean size). In 189 reactions with no outer waters, ωB97M-V by Psi4 was 0.9 kJ/mol from the main method on average (1.3% of their free energies' mean size).", "runs": "The runs below include those on rival forms, whose warnings needn't apply to the forms that are used."}, "results": [{"model": "with 12 outer waters", "equation": "[Fe(H₂O)₆]²⁺ + Cl⁻ ⇌ [FeCl(H₂O)₅]⁺ + H₂O", "known_error": "Against 553 binding constants that were measured, or follow from measured constants, ωB97M-V's values with 12 outer waters were 2.5 powers of ten off on average (50% of their mean size), with a mean error of +1.8. The other methods' average misses were: PBE0-D3(BJ) 3.3, r²SCAN-D4 2.9, CCSD(T) 2.5 (on 131). Between like-charged cases that differ only in the ion or the ligand, the 2741 changes were off by 67% of their measured mean size, and 92% of the 1754 of a power of ten or more had the right sign. Within one oxidation state, the 2708 changes were off by 67% of their measured mean size, and 92% of the 1736 of a power of ten or more had the right sign. The check of ωB97M-V, whose marks were 2 powers of ten, 50% and 85%, was missed. For the 270 with a ligand that we class, like this one, as binding by one donor, the mean error was +0.3, with a standard deviation of 1.9. For the 137 with this case's charges, the mean error was +1.3, with a standard deviation of 2.0. For the 8 with this ion, the mean error was +4.6, with a standard deviation of 3.8. For the 39 with this ligand, the mean error was −1.0, with a standard deviation of 2.0.", "scatter": "Independent searches of one solute's outer waters scatter by about 6 kJ/mol, which here is a standard deviation of about 1.3 in the value.", "log₁₀ K of binding": {"ωB97M-V": -0.9, "PBE0-D3(BJ)": -0.7, "r²SCAN-D4": -0.7}, "agreement": "The 3 methods agree in sign, and span 0.2. They share the structures and the model of the water, whose errors aren't in that spread."}, {"model": "with no outer waters", "equation": "[Fe(H₂O)₆]²⁺ + Cl⁻ ⇌ [FeCl(H₂O)₅]⁺ + H₂O", "known_error": "Against 553 binding constants that were measured, or follow from measured constants, ωB97M-V's values with no outer waters were 9.3 powers of ten off on average (185% of their mean size), with a mean error of +9.3. The other methods' average misses were: PBE0-D3(BJ) 10.0, r²SCAN-D4 10.1, LC-ωPBE-D3(BJ) 10.4, CCSD(T) 9.1 (on 188). Between like-charged cases that differ only in the ion or the ligand, the 2741 changes were off by 121% of their measured mean size, and 93% of the 1754 of a power of ten or more had the right sign. Within one oxidation state, the 2708 changes were off by 120% of their measured mean size, and 93% of the 1736 of a power of ten or more had the right sign. The check of ωB97M-V, whose marks were 2 powers of ten, 50% and 85%, was missed. For the 270 with a ligand that we class, like this one, as binding by one donor, the mean error was +6.9, with a standard deviation of 5.1. For the 137 with this case's charges, the mean error was +7.7, with a standard deviation of 4.2. For the 8 with this ion, the mean error was +8.9, with a standard deviation of 8.7. For the 39 with this ligand, the mean error was +8.3, with a standard deviation of 4.2.", "log₁₀ K of binding": {"ωB97M-V": 7.8, "PBE0-D3(BJ)": 8.2, "r²SCAN-D4": 8.8, "LC-ωPBE-D3(BJ)": 8.3}, "agreement": "The 4 methods agree in sign, and span 1.0, or 13% of ωB97M-V's value. They share the structures and the model of the water, whose errors aren't in that spread.", "in_another_continuum": {"ωB97M-V in C-PCM": 6.8}}], "free_energy's_parts_kJ_per_mol": {"ωB97M-V energy in a vacuum": -822.4, "ωB97M-V SMD solvation": 784.2, "B3LYP-D4 nuclear motion, with spin and symmetry": -6.2, "total with no outer waters": -44.4, "ωB97M-V change to the model with outer waters": 49.8, "total with 12 outer waters": 5.4}, "species": [{"species": "[Fe(H₂O)₆]²⁺", "spin": "quintet", "spins_tried": ["quintet"], "ωB97M-V_⟨S²⟩": 6.005, "coordination_number": 6, "shape": "octahedral", "bonds_to_the_centre": [{"donor": "H₂O", "B3LYP-D4_lengths_Å": [2.141, 2.148, 2.154, 2.154, 2.155, 2.157], "ωB97M-V_bond_orders": [0.17, 0.17, 0.16, 0.16, 0.16, 0.16]}], "ωB97M-V_charges_e": {"Fe": 1.45, "H₂O, on average": 0.09}, "ωB97M-V_spin_on_the_centre": 3.8, "most_positive_proton": {"on": "O", "ωB97M-V_charge_e": 0.437, "B3LYP-D4_bond_length_Å": 0.971}, "ωB97M-V_levels_eV": {"highest filled": -8.986, "lowest empty": 0.289}, "ωB97M-V_dipole_D": 6.34, "ωB97M-V_SMD_solvation_energy_kJ_per_mol": -913.9, "B3LYP-D4_zero_point_energy_kJ_per_mol": 380.4, "symmetry_number": 24, "searched": {"relaxations by the learned potential": 264, "constitutions ranked by DFT": 10, "forms that DFT began to relax": 6}, "other_forms": [{"form": "[Fe(H₂O)₅]²⁺", "spin": "quintet", "shape": "trigonal bipyramidal", "donors": {"H₂O": 5}, "free_energy_above_it_with_no_outer_waters_kJ_per_mol": {"ωB97M-V": 20.1, "PBE0-D3(BJ)": 16.0, "r²SCAN-D4": 21.0, "LC-ωPBE-D3(BJ)": 14.2}}], "its_clusters_with_outer_waters": [{"hydrogen_bonds_given_to_the_outer_waters": 12, "hydrogen_bonds_taken_from_them": 2, "ωB97M-V_charge_on_them_e": 0.67, "B3LYP-D4_bonds_to_the_centre_Å": {"H₂O": [2.131, 2.146, 2.166, 2.175, 2.197, 2.209]}, "ωB97M-V_chemical_potential_less_that_with_no_outer_waters_kJ_per_mol": -25.3}, {"hydrogen_bonds_given_to_the_outer_waters": 11, "hydrogen_bonds_taken_from_them": 3, "ωB97M-V_charge_on_them_e": 0.6, "B3LYP-D4_bonds_to_the_centre_Å": {"H₂O": [2.154, 2.155, 2.157, 2.172, 2.178, 2.193]}, "ωB97M-V_chemical_potential_less_that_with_no_outer_waters_kJ_per_mol": -16.6}, {"hydrogen_bonds_given_to_the_outer_waters": 12, "hydrogen_bonds_taken_from_them": 3, "ωB97M-V_charge_on_them_e": 0.61, "B3LYP-D4_bonds_to_the_centre_Å": {"H₂O": [2.089, 2.152, 2.157, 2.18, 2.237, 2.241]}, "ωB97M-V_chemical_potential_less_that_with_no_outer_waters_kJ_per_mol": -15.1}]}, {"species": "Cl⁻", "spin": "singlet", "ωB97M-V_most_negative_donor's_charge_e": -1.0, "ωB97M-V_levels_eV": {"highest filled": -8.9, "lowest empty": 2.17}, "ωB97M-V_dipole_D": 0.0, "ωB97M-V_SMD_solvation_energy_kJ_per_mol": -269.7, "B3LYP-D4_zero_point_energy_kJ_per_mol": 0.0, "symmetry_number": 1, "its_clusters_with_outer_waters": [{"hydrogen_bonds_given_to_the_outer_waters": 0, "hydrogen_bonds_taken_from_them": 4, "ωB97M-V_charge_on_them_e": -0.25, "ωB97M-V_chemical_potential_less_that_with_no_outer_waters_kJ_per_mol": -32.2}, {"hydrogen_bonds_given_to_the_outer_waters": 0, "hydrogen_bonds_taken_from_them": 4, "ωB97M-V_charge_on_them_e": -0.27, "ωB97M-V_chemical_potential_less_that_with_no_outer_waters_kJ_per_mol": -30.5}, {"hydrogen_bonds_given_to_the_outer_waters": 0, "hydrogen_bonds_taken_from_them": 4, "ωB97M-V_charge_on_them_e": -0.26, "ωB97M-V_chemical_potential_less_that_with_no_outer_waters_kJ_per_mol": -31.9}]}, {"species": "[FeCl(H₂O)₅]⁺", "spin": "quintet", "spins_tried": ["quintet"], "ωB97M-V_⟨S²⟩": 6.006, "coordination_number": 6, "shape": "octahedral", "opposite_each_other": ["Cl and H₂O", "H₂O and H₂O", "H₂O and H₂O"], "bonds_to_the_centre": [{"donor": "Cl", "B3LYP-D4_lengths_Å": [2.354], "ωB97M-V_bond_orders": [0.35]}, {"donor": "H₂O", "B3LYP-D4_lengths_Å": [2.181, 2.194, 2.197, 2.209, 2.215], "ωB97M-V_bond_orders": [0.15, 0.14, 0.14, 0.13, 0.13]}], "ωB97M-V_charges_e": {"Fe": 1.39, "Cl": -0.78, "H₂O, on average": 0.08}, "ωB97M-V_spin_on_the_centre": 3.78, "most_positive_proton": {"on": "O", "ωB97M-V_charge_e": 0.431, "B3LYP-D4_bond_length_Å": 0.971}, "ωB97M-V_levels_eV": {"highest filled": -8.713, "lowest empty": 0.403}, "ωB97M-V_dipole_D": 12.77, "ωB97M-V_SMD_solvation_energy_kJ_per_mol": -368.6, "B3LYP-D4_zero_point_energy_kJ_per_mol": 319.7, "symmetry_number": 4, "searched": {"relaxations by the learned potential": 264, "constitutions ranked by DFT": 10, "forms that DFT began to relax": 7}, "other_forms": [{"form": "[FeCl(H₂O)₄]⁺", "spin": "quintet", "shape": "trigonal bipyramidal", "donors": {"Cl": 1, "H₂O": 4}, "free_energy_above_it_with_no_outer_waters_kJ_per_mol": {"ωB97M-V": 10.7, "PBE0-D3(BJ)": 6.6, "r²SCAN-D4": 9.2, "LC-ωPBE-D3(BJ)": 5.2}}], "B3LYP-D4_harmonic_wavenumbers_cm⁻¹": "41i 60 80 93 97 108 117 119 123 129 132 141 147 159 204 228 283 286 289 309 355 369 377 389 397 497 515 528 530 537 1572 1578 1580 1581 1583 3754 3754 3754 3755 3756 3829 3829 3830 3830 3831", "B3LYP-D4_atoms_Å": "Fe 0.000 0.000 0.000; Cl -0.494 1.736 1.511; O 0.340 -1.703 -1.366; O -2.006 -0.119 -0.889; O 2.105 -0.281 0.497; O -0.553 -1.593 1.437; O 0.677 1.269 -1.658; H -2.386 0.727 -1.176; H 0.007 1.490 -2.324; H -0.273 -1.726 -2.119; H -0.411 -2.490 1.092; H 2.748 -0.085 -0.204; H 1.065 2.118 -1.395; H 1.228 -1.749 -1.756; H 2.358 -1.152 0.843; H -2.676 -0.513 -0.308; H -0.077 -1.569 2.283", "its_clusters_with_outer_waters": [{"hydrogen_bonds_given_to_the_outer_waters": 10, "hydrogen_bonds_taken_from_them": 7, "ωB97M-V_charge_on_them_e": 0.32, "B3LYP-D4_bonds_to_the_centre_Å": {"Cl": [2.503], "H₂O": [2.151, 2.158, 2.19, 2.214, 2.238]}, "ωB97M-V_chemical_potential_less_that_with_no_outer_waters_kJ_per_mol": -9.8}], "the_first_cluster's_B3LYP-D4_atoms_Å": "Fe 0.000 0.000 0.000; Cl 0.104 1.453 2.036; O -0.150 -1.320 -1.801; O -2.088 0.436 -0.279; O 2.072 -0.600 0.059; O -0.499 -1.717 1.265; O 0.492 1.659 -1.381; H -2.303 1.400 -0.403; H -0.130 1.735 -2.149; H -0.934 -1.086 -2.354; H -0.478 -2.556 0.750; H 2.591 -0.082 -0.601; H 0.432 2.533 -0.928; H 0.640 -1.345 -2.395; H 2.230 -1.554 -0.185; H -2.624 0.088 0.475; H 0.082 -1.867 2.058; O 2.526 -3.102 -0.855; H 1.650 -3.530 -0.748; H 2.509 -2.745 -1.768; O 1.090 -2.090 3.420; H 1.807 -1.432 3.243; H 1.528 -2.954 3.412; O -2.478 -0.451 -2.868; H -2.644 -0.219 -1.929; H -3.249 -0.975 -3.191; O -2.503 3.028 -0.950; H -1.730 3.481 -0.550; H -2.212 2.835 -1.866; O -3.073 -0.896 1.873; H -3.734 -1.580 1.688; H -2.200 -1.345 1.782; O -1.391 1.971 -3.321; H -1.846 1.094 -3.373; H -1.214 2.250 -4.232; O 2.207 -1.509 -3.168; H 2.620 -0.642 -2.946; H 2.278 -1.609 -4.129; O 2.827 -0.080 2.681; H 2.127 0.596 2.772; H 2.744 -0.312 1.728; O -0.047 3.887 0.138; H 0.456 4.701 0.289; H 0.058 3.339 0.949; O -0.207 -3.722 -0.577; H -0.809 -4.416 -0.883; H -0.321 -2.953 -1.190; O -4.577 -1.902 -3.889; H -5.444 -1.631 -3.545; H -4.522 -2.849 -3.684; O 2.990 0.866 -2.065; H 3.687 1.530 -2.171; H 2.140 1.353 -1.935"}], "run_times": ["a search by a learned potential (OrbMol-v2, with a cheap continuum), with single points by B3LYP-D4 in C-PCM water in PySCF, 3 runs (3 to 22 atoms): 18 to 228 s each on 8 vCPUs (AMD EPYC).", "relaxation of the likeliest forms by B3LYP-D4 in C-PCM water, in PySCF, 4 runs (11 to 22 atoms): 273 to 1,075 s each on 8 vCPUs (AMD EPYC).", "a search by a learned potential (OrbMol-v2, with a cheap continuum), with single points and forces by B3LYP-D4 in C-PCM water in PySCF, 2 runs (20 to 22 atoms): 222 to 241 s each on 8 vCPUs (AMD EPYC).", "relaxation of the likeliest forms by B3LYP-D4 in C-PCM water, in PySCF (3 atoms): 17 s on 4 vCPUs (AMD EPYC).", "vibrations by B3LYP-D4 in C-PCM water, in PySCF (3 atoms): 5 s on 4 vCPUs (AMD EPYC).", "def2-TZVPD single points in PySCF, in four functionals in SMD water, and in ωB97M-V also in C-PCM and a vacuum, 12 runs (1 to 19 atoms): 9 to 610 s each on 4 vCPUs (AMD EPYC).", "vibrations by B3LYP-D4 in C-PCM water, in PySCF, 5 runs (14 to 19 atoms): 185 to 326 s each on 16 vCPUs (AMD EPYC).", "a search of outer waters by a learned potential (OrbMol-v2, with a cheap continuum), 7 runs (37 to 55 atoms): 419 to 1,347 s each on 32 vCPUs (AMD EPYC, Intel Xeon).", "relaxation with outer waters by B3LYP-D4 in C-PCM water, in PySCF, 7 runs (37 to 55 atoms): 310 to 2,698 s each on 16 vCPUs (AMD EPYC, Intel Xeon).", "vibrations with outer waters by B3LYP-D4 in C-PCM water, in PySCF, 15 runs (37 to 55 atoms): 642 to 2,654 s each on 32 vCPUs (AMD EPYC, Intel Xeon).", "def2-TZVPD single points in PySCF, in three functionals in SMD water, 4 runs (53 to 55 atoms): 1,197 to 1,363 s each on 16 vCPUs (AMD EPYC, Intel Xeon).", "single point by B3LYP-D4 in C-PCM water, in PySCF (1 atoms): 11 s on 4 vCPUs (AMD EPYC).", "def2-TZVPD single points in PySCF, in three functionals in SMD water, 3 runs (37 atoms): 535 to 639 s each on 8 vCPUs (AMD EPYC, Intel Xeon)."]}